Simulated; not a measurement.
{"formula": "C6H8Cu2I2N2", "space_group": "P-1", "property": "Bader charges", "method": {"name": "r²SCAN+rVV10, with Bader's analysis of the density", "program": "our DFT code", "known_error": "In our tests on over 100 crystals, our DFT code's and VASP's mean charges of an element differed by 0.01 e in the median, and by about 0.3 e at most, in perchlorates, where our DFT code's match a calculation with all the electrons."}, "notes": ["Sites are numbered by element in the order of the structure's list, and are given only where an element's atoms differ by 0.05 e or more.", "A Bader charge is not an oxidation state: in a salt it's usually smaller, and in an alloy it also counts how the atoms share the space.", "Our own script averages the atoms' charges, and gives any maximum of the density on a bond between two like atoms of a non-metal or metalloid to those atoms.", "The values leave out spin–orbit coupling.", "The remaining notes are on the crystal's structure and ground state.", "Another structure of this formula may hold other molecules, as an isomer does, and then isn't a form of the same compound.", "r²SCAN binds monovalent Cu in halides too weakly against divalent Cu and the metal, by 0.3 to 0.5 eV for each Cu atom in our tests against measurement. So it makes the real CuCl, CuBr and CuI unstable, and halides with less Cu too stable.", "r²SCAN+rVV10 puts Cu's and Ag's filled d levels too high, so such a compound's gap is typically 0.6 to 1.1 eV too narrow, and can close."], "caution": "The crystal's structure or ground state is in some doubt; see the notes after the results.", "values": {"mean_charges_e": {"N": -1.22, "H": 0.15, "Cu": 0.43, "C": 0.22, "I": -0.46}, "charges_of_unlike_sites_e": {"N1": -1.12, "N2": -1.33, "H1": 0.05, "H2": 0.4, "H3": 0.08, "H4": 0.03, "H5": 0.06, "H6": 0.4, "H7": 0.08, "H8": 0.09, "C1": 0.36, "C2": -0.02, "C3": -0.04, "C4": 0.53, "C5": -0.03, "C6": 0.5}, "mean_basin_volumes_Å3": {"N": 12.7, "H": 5.9, "Cu": 14.5, "C": 9.8, "I": 42.9}}, "structure": {"cell": {"a": 7.36, "b": 7.482, "c": 9.715, "alpha": 97.41, "beta": 107.79, "gamma": 97.7}, "sites": [["N", "2i", 0.1279, 0.3323, 0.3112], ["N", "2i", 0.3568, 0.9414, 0.1733], ["H", "2i", 0.0553, 0.5346, 0.8306], ["H", "2i", 0.0353, 0.3073, 0.369], ["H", "2i", 0.0933, 0.9997, 0.7751], ["H", "2i", 0.1251, 0.386, 0.1066], ["H", "2i", 0.1976, 0.6806, 0.1199], ["H", "2i", 0.1962, 0.2224, 0.3107], ["H", "2i", 0.3387, 0.2541, 0.953], ["H", "2i", 0.5042, 0.2064, 0.2065], ["Cu", "2i", 0.3438, 0.5554, 0.435], ["Cu", "2i", 0.4917, 0.8998, 0.3788], ["C", "2i", 0.0195, 0.3491, 0.1615], ["C", "2i", 0.1256, 0.8169, 0.933], ["C", "2i", 0.1656, 0.9815, 0.8865], ["C", "2i", 0.2246, 0.8053, 0.0776], ["C", "2i", 0.302, 0.1245, 0.9857], ["C", "2i", 0.3951, 0.0992, 0.1269], ["I", "2i", 0.2008, 0.849, 0.4813], ["I", "2i", 0.3871, 0.4119, 0.686]], "relaxed_in": "r²SCAN+rVV10", "starting_structure": "a measured one from the Crystallography Open Database"}, "ground_state": {"method": "r²SCAN+rVV10", "program": "our DFT code", "energy_above_hull_meV_per_atom": 194, "magnetic_order": "none"}, "notes_on_the_results": {"notes": ["The remaining notes are on the crystal's structure and ground state.", "Its volume ends 7% smaller than in the measured structure from which it began. The calculation leaves out thermal and zero-point expansion.", "Another structure of this formula, a measured one (COD 7217320) in space group Pcca, lies 11 meV per atom below the crystal."]}, "run_times": {"this_property": ["Our DFT code, r²SCAN+rVV10 single point with Bader charges (40 atoms, 80 k-points): 41 s on 16 vCPUs (AMD EPYC)."]}}